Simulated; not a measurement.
{"formula": "V3GeN", "space_group": "Cmcm", "property": "dilute substitutional solute", "of": {"solute": "La"}, "method": {"name": "r²SCAN supercell, relaxed in a fixed cell and corrected for its strain", "program": "dft", "known_error": "In pure non-magnetic metals, plain r²SCAN missed 22 measured heats of solution by 0.13 eV on average and up to 0.5, 32 changes of volume by 0.6 Å³ and up to 3.8, with transition metals' the worst, and 18 bindings with a vacancy by 0.07 eV and up to 0.2, and all three heats at saturation were 0.3 to 0.7 eV too high; no compound was checked."}, "notes": ["One atom of La took the place of one of V or Ge or N in a supercell of 80 atoms that repeats every 9.8 Å, and the atoms were relaxed in the fixed cell. Each of four unlike sites was calculated.", "An element's sites are numbered in the order in which the structure lists them."], "caution": "Some of these results are doubtful; see the notes after them.", "values": {"heat_of_solution_from_its_element_eV": null, "heat_of_solution_at_saturation_eV": null, "change_of_volume_Å3_per_solute_atom": null}, "structure": {"cell": {"a": 3.031, "b": 10.037, "c": 7.709}, "sites": [["V", "4c", 0, 0.0359, 0.25], ["V", "8f", 0, 0.3734, 0.0459], ["Ge", "4c", 0, 0.7421, 0.25], ["N", "4a", 0, 0, 0]], "relaxed_in": "r²SCAN", "starting_structure": "a calculated one from the Materials Project"}, "ground_state": {"method": "r²SCAN", "program": "dft", "energy_above_hull_meV_per_atom": 15, "magnetic_order": "none"}, "notes_on_the_results": {"notes": ["With the La on V2, a check fails. It changes the moments of atoms over 5.0 Å away by up to 0.3 μB, so the supercell has left the crystal's magnetic state. So the numbers below are only as calculated, and none counts as a value.", "Its heat of solution on V2 is 2.84 eV, counted from double hcp La (space group P6_3/mmc). That is for the growth of the host that favours the solute most, with a chemical potential, counted from the element at 0 K, of −0.57 eV for V, in equilibrium with solid VN from the Materials Project and solid V₂N from the Materials Project. The heat would be 3.54 eV on V1, 3.99 eV on Ge and 7.69 eV on N, in the growth that favours each. At saturation the heat on V2 is 4.77 eV, with chemical potentials, counted from the elements at 0 K, of −1.92 eV for La and −0.57 eV for V, in equilibrium with solid VN from the Materials Project, solid V₂N from the Materials Project, solid V₁₀Ge₆N (structure by analogy) and solid LaVGe₃ from the Materials Project. That heat depends on how stable solid V₁₀Ge₆N really is, for which only a predicted structure was used. The higher the heat at saturation, the less dissolves.", "With the La on V2, relaxing moves the nearest atoms: 2 N by 0.24 Å outwards. The La ends 0.20 Å off the site, and as nearest neighbours has 2 N at 2.36 Å and 3 Ge at 2.76 to 2.81 Å. By the cell's stress and the host's bulk modulus, each atom of La would swell the crystal by 20.8 Å³, or 177% of a mean atom's volume. For the fixed cell's strain, 0.22 eV has been taken off its energy there. For a large misfit, larger cells changed the heats by up to 0.2 eV in our three tests, and may change them by more. The solute is set against the supercell relaxed without it, which lies 0.06 eV under the undistorted crystal. The La itself has next to no moment. The cell has a net moment of 1.43 μB. The host's largest moments, up to 0.80 μB, are on 1 V at 2.6 Å and 1 V at 3.1 Å from the solute's site. The heat is that of this magnetic state, though a real metal may screen such moments, and the functional may overstate them.", "On V1 the La would change the volume by +20.4 Å³, and has 2 N at 2.31 Å and 2 Ge at 2.74 Å. On N it would change the volume by +20.4 Å³, ends 0.55 Å off the site, and has 6 V at 2.32 to 2.72 Å and 1 N at 2.70 Å.", "With the La on Ge, a check fails. It changes the moments of atoms over 5.0 Å away by up to 0.4 μB, so the supercell has left the crystal's magnetic state. That bears only on a much dearer site's figure.", "No site between the atoms was calculated. Each cell was relaxed again after the La had been pushed 0.3 Å off its place, so that no symmetry could hold it. That lowered the cell's energy by 0.58 eV for the lone La on N, and the results above are for that form. That relaxation also gained 0.04 eV for the lone La on Ge, but a later run or check failed there, so the results above leave that out. A lower form may still have been missed. Zero-point motion and the entropy of vibrations are left out."]}, "run_times": {"this_property": ["Choice of a supercell: 2 s on 16 vCPUs (AMD EPYC).", "r²SCAN single point (10 atoms, 1,200 k-points): 4 s on one H100 GPU.", "r²SCAN single point, 18 runs: from 57 s (10 atoms, 1,200 k-points) to 32 min (80 atoms, 150 k-points, spin-polarised) on 16 vCPUs (Intel Xeon), summing to 3.1 h.", "r²SCAN single point (80 atoms, 150 k-points, spin-polarised): 23 min on 32 vCPUs (Intel Xeon).", "r²SCAN relaxation in a fixed cell, 17 runs (80 atoms, 3×3×3 k-mesh): from 59 s (5 steps) to 26 min (spin-polarised, 9 steps) on 16 vCPUs (Intel Xeon), summing to 2.1 h.", "Together these used 96 vCPU-hours and 4 s of an H100.", "Its runs, timed or not, include those on the perfect crystal, but not any shared ones behind its elements' energies and its competing phases."]}}